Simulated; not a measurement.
{"fragment": "Cl", "formula": "Cl", "covered_by": "Rh*, 32 in the cell, or 20.2 a nm²", "face": "MnP-type RhSi(011)", "about": "Part of a network of reactions for the thermal atomic layer deposition of RhSi on itself. The slab was cut from the crystal at rev-vdW-DF2's lattice (a = 5.570, b = 3.107, c = 6.393 Å), and is 7.0 Å thick, with its lowest 50% of atoms held and Si outermost. In rev-vdW-DF2 it had the lowest surface energy of 38 endings of 9 low-index faces that aren't polar, each in its smallest cell, at chemical potentials midway between those of the film's equilibria with its two neighbouring solids. In rev-vdW-DF2's tests of this slab with Cl, CO and an adatom, a finer k-mesh than the energies' moved an energy of adsorption by up to 0.02 eV (1.2%), and more held layers by 0.05 eV (3.8%), where the percentages are of those energies' mean size. The film is taken to be this form of the crystal, though it may grow in another, or be amorphous.", "method": "Plane-wave PAW DFT in our DFT code. rev-vdW-DF2 made the structures and vibrations, from starts that learned potentials proposed, and r²SCAN+rVV10, optB88-vdW and RPBE are single points on those structures. optB88-vdW is close kin to rev-vdW-DF2, so their agreement shows little. RPBE has no dispersion, so it binds large fragments too weakly, to the slab and to each other. A star marks what is adsorbed. Energies are electronic, with no zero-point energy unless they say so. PET-MAD ran with D3 dispersion. The slab is Rh48Si48, with its lowest 48 atoms held, in a cell of 1.58 nm² by 25 Å, with a dipole correction. Its k-mesh is 2×2 shifted for structures and 2×2 shifted for energies, which are extrapolated from a Gaussian smearing of 0.2 eV. Each energy had a search for lower electronic states. rev-vdW-DF2's also tested for a magnet, and the other methods have spin only where it found one. In a bond or a structure the slab's atoms are marked (s) and the layer's (l), and z is from the slab's highest atom under the layer alone. Atoms count as bonded within 1.22 times the sum of their covalent radii plus 0.1 Å, and hollows of different stacking aren't told apart. Wavenumbers are with the slab held still, so by the reduced mass the stretch of a bond to one of its atoms is too low, by up to about half where that atom is much the lighter. The layer is held still too, so the stretch of a heavy atom's bond to one of its light atoms can be several times too low. The layer serves as the surface. Its atoms stay near their places in the lowest arrangement found in which all touch the slab, and none of the slab's moves by over about 1.8 Å. Each energy is taken against that layer alone. Whatever the equation names is added to the whole layer. Whether such a layer would form, or last at a process's temperature, isn't tested here.", "the_layer_alone_in_rev-vdW-DF2": {"copies_by_their_bonds": {"Rh to 4 Rh and 2 Si": 8, "Rh to 1 Rh and 2 Si": 8, "Rh to 1 Si": 8, "Rh to 1 Rh and 1 Si": 8}, "contacts_of_bonding_length_between_copies": {"Rh–Rh": 96}, "it_rebuilds_the_face": "It moves atoms of the slab by up to about 0.8 Å."}, "known_errors": ["Against 9 binding energies of H, O and small molecules on Ru, Rh and Ir, derived from measurements, the mean absolute error was 0.33 eV (29% of the mean size) in rev-vdW-DF2, 0.49 (43%) in r²SCAN+rVV10, 0.33 (29%) in optB88-vdW and 0.29 (25%) in RPBE. In rev-vdW-DF2, all of them were too strong. RPBE's error is mostly that of NH₃ and two alkanes, which it binds too weakly or not at all. In rev-vdW-DF2, 7 differences between them of over 0.2 eV (0.61 on average) were 25% off, and 100% had the right sign. So rev-vdW-DF2 missed our pass mark (0.2 eV and 25%, with differences under 50% off and 85% right in sign). Trends between faces are barely tested. No measured case had a halogen, a precursor or a large ligand, or was on Mo or a compound.", "That check is of clean faces. Among spectators only two values were checked, water's binding among O on Ru and CO's barrier to burning among O on Rh (with 0.44 of a layer, against the measured 0.5), and the mean absolute error was 0.18 eV (20% of the mean size) in rev-vdW-DF2, 0.33 (37%) in r²SCAN+rVV10, 0.18 (21%) in optB88-vdW and 0.27 (30%) in RPBE. These are too few for a pass.", "A lower arrangement may exist. A fragment that is no step's reactant has seldom had such a start.", "Of 161 random states and tops on covered faces, a search twice as long from another seed found one lower by over 0.1 eV for 29 (18%), by 1.12 eV at most, and only a higher one for 25. It found one for 1 of the 2 that had none.", "In 14 random cases with no spin in the narrower cells, VASP's r²SCAN+rVV10 gave the saddles' heights over their two ends within 0.008 eV of this program's on average (1.0% of their mean size), and 0.04 eV at worst."], "search": "The learned potential PET-MAD relaxed 32 starts. Another learned potential relaxed the lowest again, with more starts. DFT relaxed 3 of the proposed structures.", "reaction": "Cl(g) → Cl*", "its_energy_eV": {"covered": {"rev-vdW-DF2": -3.86, "r²SCAN+rVV10": -4.09, "optB88-vdW": -3.77, "RPBE": -3.27, "range": "0.82 eV, 22% of their mean size (0.32 eV without RPBE)", "signs": "agree"}, "clean": {"rev-vdW-DF2": -3.63, "r²SCAN+rVV10": -3.73, "optB88-vdW": -3.63, "RPBE": -3.3}}, "rise_from_the_clean_face_eV": {"rev-vdW-DF2": -0.23, "r²SCAN+rVV10": -0.36, "optB88-vdW": -0.14, "RPBE": 0.03, "range": "0.39 eV, 205% of their mean size (0.22 eV without RPBE)", "signs": "too near zero to tell"}, "in_rev-vdW-DF2": {"bonded": "Cl to 3 Rh", "bonded_on_the_clean_face": "Cl to 1 Si", "bonds_to_the_slab_Å": {"Cl1–Rh(l)": [2.42, 2.46, 2.52]}, "bader_charge_e": -0.4, "work_function_eV": {"the_layer_alone": 5.11, "with_it": 5.11}, "wavenumbers_cm-1": "89 140 224", "structure_Å": "Cl1 0.00 0.00 3.74; Rh(l) -1.26 -1.67 2.46; Rh(l) 0.61 -0.12 1.41; Rh(l) -0.44 2.09 2.42"}, "run_times": ["a search for a fragment's layers with the learned potential PET-MAD (132 atoms): 3,037 s on 16 vCPUs (AMD EPYC).", "anneals by molecular dynamics, and relaxations with a learned potential, and not DFT (128 atoms): 124 s on one shared H100.", "relaxations with a learned potential, and not DFT, 2 runs (128 to 129 atoms): 2 to 4 s each on one shared H100.", "rev-vdW-DF2 relaxation of a slab in our DFT code, 7 runs (128 to 129 atoms): 199 to 1,989 s each on 16 vCPUs (AMD EPYC, Intel Xeon).", "rev-vdW-DF2 single point on a slab in our DFT code, with a search for lower electronic states, 4 runs (128 to 129 atoms): 186 to 959 s each on 16 vCPUs (AMD EPYC, Intel Xeon).", "a search for a fragment's poses with the learned potential PET-MAD (129 atoms): 160 s on 16 vCPUs (Intel Xeon).", "r²SCAN+rVV10 single point on a slab in our DFT code, with a search for lower electronic states, 2 runs (128 to 129 atoms): 215 to 221 s each on 16 vCPUs (AMD EPYC).", "optB88-vdW single point on a slab in our DFT code, with a search for lower electronic states, 2 runs (128 to 129 atoms): 86 to 159 s each on 16 vCPUs (Intel Xeon).", "RPBE single point on a slab in our DFT code, with a search for lower electronic states, 2 runs (128 to 129 atoms): 62 to 82 s each on 16 vCPUs (Intel Xeon).", "rev-vdW-DF2 force constants of an adsorbate by finite differences in our DFT code (129 atoms): 291 s on 16 vCPUs (Intel Xeon)."]}